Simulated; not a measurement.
{"formula": "Sc2Ru5GaSi2", "space_group": "P4/mbm", "property": "dilute substitutional solute", "of": {"solute": "B", "on_the_site_of": "Si"}, "method": {"name": "r²SCAN supercell, relaxed in a fixed cell and corrected for its strain", "program": "dft", "known_error": "In pure non-magnetic metals, plain r²SCAN missed 22 measured heats of solution by 0.13 eV on average and up to 0.5, 32 changes of volume by 0.6 Å³ and up to 3.8, with transition metals' the worst, and 18 bindings with a vacancy by 0.07 eV and up to 0.2, and all three heats at saturation were 0.3 to 0.7 eV too high; no compound was checked."}, "notes": ["One atom of B took the place of one of Si in a supercell of 60 atoms that repeats every 9.5 Å, and the atoms were relaxed in the fixed cell."], "values": {"replaces": "Si", "heat_of_solution_from_its_element_eV": -1.19, "chemical_potential_of_the_replaced_atom_for_that_heat_from_its_element_eV": -1.9, "heat_of_solution_at_saturation_eV": 0.2, "change_of_volume_Å3_per_solute_atom": -8.0}, "structure": {"cell": {"a": 9.675, "c": 3.159}, "sites": [["Sc", "4g", 0.1715, 0.6715, 0], ["Ru", "2c", 0, 0.5, 0.5], ["Ru", "8j", 0.0692, 0.2038, 0.5], ["Ga", "2a", 0, 0, 0], ["Si", "4g", 0.3703, 0.8703, 0]], "relaxed_in": "r²SCAN", "starting_structure": "a calculated one from the Alexandria database"}, "ground_state": {"method": "r²SCAN", "program": "dft", "energy_above_hull_meV_per_atom": 0, "magnetic_order": "none"}, "notes_on_the_results": {"notes": ["Its heat of solution on Si is −1.19 eV, counted from α-rhombohedral B (space group R-3m), so dissolving it gives off heat. That is for the growth of the host that favours the solute most, with a chemical potential, counted from the element at 0 K, of −1.90 eV for Si, in equilibrium with elemental Ru, solid ScRu₂ from the Materials Project and solid ScRu₃Ga₂ (structure by analogy). At saturation the heat on Si is 0.20 eV, with chemical potentials, counted from the elements at 0 K, of −1.24 eV for B and −1.74 eV for Si, in equilibrium with solid Sc₂Ru₅GaB₂ from Alexandria. That heat depends on how stable solid Sc₂Ru₅GaB₂ really is, for which only a predicted structure was used. The higher the heat at saturation, the less dissolves there. The other elements' sites weren't calculated, and may be cheaper.", "Relaxing moves the nearest atoms: 6 Ru by 0.11 Å inwards on average; 1 Sc by 0.07 Å inwards. The B stays on the site, and as nearest neighbours has 6 Ru at 2.19 to 2.30 Å and 1 Sc at 2.66 Å. By the cell's stress and the host's bulk modulus, each atom of B would shrink the crystal by 8.0 Å³, or 54% of a mean atom's volume. For the fixed cell's strain, 0.03 eV has been taken off its energy there. This state has no moments, and no run started with one on the solute.", "No site between the atoms was calculated, and B usually prefers one in a metal. The cell was relaxed again after the B had been pushed 0.3 Å off its place, so that no symmetry could hold it. That gained no more than 0.02 eV. A lower form may still have been missed. Zero-point motion and the entropy of vibrations are left out."]}, "run_times": {"this_property": ["Choice of a supercell: 2 s on 16 vCPUs (AMD EPYC).", "r²SCAN single point, 5 runs: from 14 s (20 atoms, 450 k-points) to 3.5 min (60 atoms, 150 k-points) on 16 vCPUs (Intel Xeon), summing to 6.8 min.", "r²SCAN relaxation in a fixed cell, 3 runs (60 atoms, 3×3×3 k-mesh): from 84 s (6 steps) to 2.2 min (5 steps) on 16 vCPUs (Intel Xeon), summing to 5.3 min.", "Together these used 3.2 vCPU-hours.", "Its runs, timed or not, include those on the perfect crystal, but not any shared ones behind its elements' energies and its competing phases."]}}